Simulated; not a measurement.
{"formula": "Fe5O3F7", "space_group": "C2", "property": "orbital make-up of the electronic states", "method": {"name": "r²SCAN+U (U = 2.5 eV on Fe), with Löwdin's projections of the states", "program": "our DFT code", "known_error": "In our tests on eleven compounds of Cr to Ni, VASP's U, which acts on other orbitals than our DFT code's, gave the d states 1 to 9 points more of the valence edge, in one made the lowest empty state another band's, and moved the d states' centre up by up to 0.4 eV and the anion's p down by up to 0.6 in the five where those were compared, while another choice of orbitals often changes a share by 10 to 60% of itself."}, "notes": ["Our DFT code projects the states on free atoms' orbitals, made orthogonal by Löwdin's method, and our own script averages over energy, so counts and shares are approximate.", "A shell's centre is the mean energy of the middle 80% of its filled states, over all its element's atoms, and its marks are the means around their 10% and 90% points. Its count includes its share of the bonds, so a formally empty shell has one too.", "What a shell has below the lowest energy that is counted, as in the 2s bands of N, O and F, is left out, so its count can be short.", "Energies are from the valence-band top, and states are counted down to −12 eV. A shell may have gaps between its marks, so its centre is a mean and needn't be a level. Weight in a distant band can pull a mark far out, and the centre too.", "The U lowers the filled states of the shell that it acts on and raises the empty ones, so these figures depend on its size.", "The shares of the highest filled and the lowest empty state are means over any states that are degenerate with them. Those within 0.3 eV can differ, since a flatter band nearby can outweigh that state.", "The rest of the states lies in shells that aren't named, such as most elements' outer s, or in no orbital, as between the atoms. Most metals' empty p shells aren't projected on, so their neighbours' counts and shares take in part of that weight.", "The remaining notes are on the crystal's structure and ground state.", "In our tests on five chlorides and bromides, the gap in r²SCAN with a U was up to 1.5 eV too narrow. We have tested no fluoride, whose gap may be several eV too narrow.", "r²SCAN+U can choose the wrong magnetic order, or give one to a crystal that really has none."], "caution": "The crystal's structure or ground state is in some doubt; see the notes after the results.", "values": {"filled_shells": {"Fe 3d": {"electrons_per_atom": 5.8, "centre_eV": -5.62, "lower_mark_eV": -8.6, "upper_mark_eV": -1.5}, "O 2p": {"electrons_per_atom": 5.2, "centre_eV": -3.67, "lower_mark_eV": -7.0, "upper_mark_eV": -1.9}, "F 2p": {"electrons_per_atom": 5.7, "centre_eV": -5.86, "lower_mark_eV": -7.9, "upper_mark_eV": -4.0}}, "shares_within_0.3_eV_of_the_valence_band_top_percent": {"Fe 3d": 94, "F 2p": 3, "O 2p": 2, "the rest": 1}, "shares_within_0.3_eV_of_the_conduction_band_bottom_percent": {"Fe 3d": 93, "F 2p": 3, "O 2p": 3, "the rest": 1}, "shares_of_the_highest_filled_state_percent": {"Fe 3d": 93, "O 2p": 4, "F 2p": 2, "the rest": 1}, "shares_of_the_lowest_empty_state_percent": {"Fe 3d": 94, "F 2p": 3, "O 2p": 3}}, "structure": {"cell": {"a": 6.592, "b": 6.731, "c": 15.509, "beta": 90.25}, "sites": [["Fe", "2a", 0, 0, 0], ["Fe", "2b", 0, 0.526, 0.5], ["Fe", "4c", 0.0014, 0.0028, 0.8005], ["Fe", "4c", 0.0011, 0.976, 0.394], ["Fe", "4c", 0.0358, 0.5087, 0.6937], ["Fe", "4c", 0.0366, 0.4998, 0.1014], ["O", "4c", 0.0061, 0.6874, 0.5999], ["O", "4c", 0.173, 0.0008, 0.9007], ["O", "4c", 0.1889, 1.0003, 0.2901], ["F", "2a", 0, 0.2955, 0], ["F", "2a", 0, 0.7048, 0], ["F", "4c", 0.0048, 0.3015, 0.7941], ["F", "4c", 0.0045, 0.7014, 0.7955], ["F", "4c", 0.0073, 0.2972, 0.5993], ["F", "4c", 0.203, 0.9912, 0.501], ["F", "4c", 0.2148, 0.001, 0.0991], ["F", "4c", 0.2204, 0.9984, 0.71]], "relaxed_in": "r²SCAN+U (U = 2.5 eV on Fe)", "starting_structure": "a calculated one from the Materials Project"}, "ground_state": {"method": "r²SCAN+U", "program": "our DFT code", "energy_above_hull_meV_per_atom": 43, "magnetic_order": "ferrimagnetic"}, "notes_on_the_results": {"notes": ["The remaining notes are on the crystal's structure and ground state.", "The electrons with a U may settle in several states, and this is the lowest that a search found in this cell."]}, "run_times": {"this_property": ["Our DFT code, r²SCAN+U single point with density of states (30 atoms, 108 k-points, 576-point k-mesh for the density of states, spin-polarised): 7.2 min on 16 vCPUs (Intel Xeon)."]}}